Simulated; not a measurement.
{"series": "Wet etching by H₂O₂, as an oxidant, with 3 further water molecules: MH–M′ in a ten-atom cage, as on a (111) face", "what_changes": "the elements", "about": "These values are gathered from the members' own records, and the series may have further members that aren't given here. A pair of members is compared in the methods that have both. The methods disagree on it if two put it in opposite orders, each by more than any stated margin, and it's otherwise too close to tell if one is within that margin. Signs are counted likewise. A percentage is null where the mean size is within the margin. Agreement between methods doesn't show that they're right.", "quantities": [{"quantity": "the free-energy barrier at 25 °C, in kJ/mol, as the largest rise from the separate reactants, their complex or an intermediate", "methods_and_checks": ["Each cluster is a free molecule, whose name gives the bond that breaks after a dash, or as atoms 1 and 2 of its SMILES, and one step's rate isn't a film's etch rate. The functionals' values are def2-TZVPD single points by PySCF 2.15.1, in SMD water unless another continuum is named, on B3LYP-D4's structures, which a learned potential proposed, and with B3LYP-D4's vibrations. Any CCSD(T) is Psi4 1.11's DLPNO, with MP2's correction to the basis limit and ωB97M-V's solvation. The separate reactants are the cluster alone, and the etchant with its waters, each at 1 mol/L but for water, which is pure. Every method's barrier is along the path whose top is the lowest found by ωB97M-V, though it may start from a minimum beside that path, and every method's highest free energy is on that same path, which needn't be the lowest by the other methods. These calculations missed their check against measurements. ωB97M-V's barriers are 13 kJ/mol (17%) off on average for molecules in water, and order 49 of 53 clearly different pairs rightly, but its differences are about as far off as the measured ones are large. Against films' etch rates it's 27 kJ/mol (30%) off for Si, Ge and their compounds, and 44 (54%) too low for metals' oxides. It orders only 24 of 35 clear pairs of films rightly, and wrongly makes nitride faster than silica in dilute HF, and Ge slower than Si in H₂O₂.", "In our oxidations by peroxides, ωB97M-V is on average 14 kJ/mol (about 12% of the barrier) above CCSD(T) at 100 highest saddles whose O–O is over 1.7 Å, by up to 49, but on average level with it at 292 shorter ones. So a barrier with a long O–O is probably too high, and its choice between two mechanisms with unlike O–O lengths is unreliable.", "The products' complex is the lowest oxidised form that was found, which may lie further steps beyond the last saddle."], "members": [{"member": "SiH–Si at a corner of a ten-atom cage cut from silicon and capped with H, as on a (111) face", "note": "Oxidation in one step.", "ωB97M-V": 120.9, "PBE0-D3(BJ)": 118.7, "r²SCAN-D4": 95.1, "LC-ωPBE-D3(BJ)": 139.3, "ωB97M-V in C-PCM": 130.4}, {"member": "SiH–Ge at a corner of a ten-atom cage cut from silicon and capped with H, as on a (111) face, with Si elsewhere", "note": "Oxidation in several steps.", "ωB97M-V": 139.4, "PBE0-D3(BJ)": 123.2, "r²SCAN-D4": 90.7, "LC-ωPBE-D3(BJ)": 165.8, "ωB97M-V in C-PCM": 148.2}, {"member": "GeH–Si at a corner of a ten-atom cage cut from silicon and capped with H, as on a (111) face, with Si elsewhere", "note": "Oxidation in several steps.", "ωB97M-V": 125.5, "PBE0-D3(BJ)": 108.7, "r²SCAN-D4": 80.6, "ωB97M-V in C-PCM": 137.3}, {"member": "GeH–Ge at a corner of a ten-atom cage cut from germanium and capped with H, as on a (111) face", "note": "Oxidation in one step. Its record lists a doubt.", "ωB97M-V": 175.7, "PBE0-D3(BJ)": 149.3, "r²SCAN-D4": 107.7, "LC-ωPBE-D3(BJ)": 207.0, "ωB97M-V in C-PCM": 179.2}]}, {"quantity": "the path's highest free energy above the separate reactants at 25 °C, in kJ/mol", "methods_and_checks": ["Each cluster is a free molecule, whose name gives the bond that breaks after a dash, or as atoms 1 and 2 of its SMILES, and one step's rate isn't a film's etch rate. The functionals' values are def2-TZVPD single points by PySCF 2.15.1, in SMD water unless another continuum is named, on B3LYP-D4's structures, which a learned potential proposed, and with B3LYP-D4's vibrations. Any CCSD(T) is Psi4 1.11's DLPNO, with MP2's correction to the basis limit and ωB97M-V's solvation. The separate reactants are the cluster alone, and the etchant with its waters, each at 1 mol/L but for water, which is pure. Every method's barrier is along the path whose top is the lowest found by ωB97M-V, though it may start from a minimum beside that path, and every method's highest free energy is on that same path, which needn't be the lowest by the other methods. These calculations missed their check against measurements. ωB97M-V's barriers are 13 kJ/mol (17%) off on average for molecules in water, and order 49 of 53 clearly different pairs rightly, but its differences are about as far off as the measured ones are large. Against films' etch rates it's 27 kJ/mol (30%) off for Si, Ge and their compounds, and 44 (54%) too low for metals' oxides. It orders only 24 of 35 clear pairs of films rightly, and wrongly makes nitride faster than silica in dilute HF, and Ge slower than Si in H₂O₂.", "In our oxidations by peroxides, ωB97M-V is on average 14 kJ/mol (about 12% of the barrier) above CCSD(T) at 100 highest saddles whose O–O is over 1.7 Å, by up to 49, but on average level with it at 292 shorter ones. So a barrier with a long O–O is probably too high, and its choice between two mechanisms with unlike O–O lengths is unreliable.", "The products' complex is the lowest oxidised form that was found, which may lie further steps beyond the last saddle."], "members": [{"member": "SiH–Si at a corner of a ten-atom cage cut from silicon and capped with H, as on a (111) face", "ωB97M-V": 120.9, "PBE0-D3(BJ)": 118.7, "r²SCAN-D4": 95.1, "LC-ωPBE-D3(BJ)": 139.3, "ωB97M-V in C-PCM": 130.4}, {"member": "SiH–Ge at a corner of a ten-atom cage cut from silicon and capped with H, as on a (111) face, with Si elsewhere", "ωB97M-V": 139.4, "PBE0-D3(BJ)": 123.2, "r²SCAN-D4": 90.7, "LC-ωPBE-D3(BJ)": 165.8, "ωB97M-V in C-PCM": 148.2}, {"member": "GeH–Si at a corner of a ten-atom cage cut from silicon and capped with H, as on a (111) face, with Si elsewhere", "ωB97M-V": 125.5, "PBE0-D3(BJ)": 108.7, "r²SCAN-D4": 80.6, "ωB97M-V in C-PCM": 137.3}, {"member": "GeH–Ge at a corner of a ten-atom cage cut from germanium and capped with H, as on a (111) face", "ωB97M-V": 175.7, "PBE0-D3(BJ)": 149.3, "r²SCAN-D4": 107.7, "LC-ωPBE-D3(BJ)": 207.0, "ωB97M-V in C-PCM": 179.2}]}, {"quantity": "the free energy of the whole reaction with the neutral reagent, between separate molecules with no explicit water at 25 °C, in kJ/mol", "methods_and_checks": ["Each cluster is a free molecule, whose name gives the bond that breaks after a dash, or as atoms 1 and 2 of its SMILES, and one step's rate isn't a film's etch rate. The functionals' values are def2-TZVPD single points by PySCF 2.15.1, in SMD water unless another continuum is named, on B3LYP-D4's structures, which a learned potential proposed, and with B3LYP-D4's vibrations. Any CCSD(T) is Psi4 1.11's DLPNO, with MP2's correction to the basis limit and ωB97M-V's solvation. The separate reactants are the cluster alone, and the etchant with its waters, each at 1 mol/L but for water, which is pure.", "Against eight measured equilibria, ωB97M-V's net reactions are 28 kJ/mol (109%) too favourable for the four in which HF replaces a borate's OH, and 6 (47%) off on average for the rest."], "members": [{"member": "SiH–Si at a corner of a ten-atom cage cut from silicon and capped with H, as on a (111) face", "ωB97M-V": -463.4, "PBE0-D3(BJ)": -438.4, "r²SCAN-D4": -453.0, "LC-ωPBE-D3(BJ)": -452.1, "CCSD(T)": -468.3, "ωB97M-V in C-PCM": -465.5}, {"member": "SiH–Ge at a corner of a ten-atom cage cut from silicon and capped with H, as on a (111) face, with Si elsewhere", "ωB97M-V": -392.1, "PBE0-D3(BJ)": -371.4, "r²SCAN-D4": -383.9, "LC-ωPBE-D3(BJ)": -384.3, "ωB97M-V in C-PCM": -390.8}, {"member": "GeH–Si at a corner of a ten-atom cage cut from silicon and capped with H, as on a (111) face, with Si elsewhere", "ωB97M-V": -394.4, "PBE0-D3(BJ)": -373.7, "r²SCAN-D4": -386.4, "LC-ωPBE-D3(BJ)": -385.9, "ωB97M-V in C-PCM": -393.1}, {"member": "GeH–Ge at a corner of a ten-atom cage cut from germanium and capped with H, as on a (111) face", "ωB97M-V": -325.7, "PBE0-D3(BJ)": -309.8, "r²SCAN-D4": -321.6, "LC-ωPBE-D3(BJ)": -322.2, "ωB97M-V in C-PCM": -318.6}], "agreement": {"margin": 4.0, "all methods": {"on_each_member's_sign": {"agree": 4, "disagree": 0}, "on_each_pair's_order": {"agree": 5, "disagree": 0, "too_close_to_tell": 1}}, "PBE0-D3(BJ) against ωB97M-V": {"on_each_member's_sign": {"agree": 4, "disagree": 0}, "on_each_pair's_order": {"agree": 5, "disagree": 0, "too_close_to_tell": 1}, "mean_difference": 20.6, "mean_absolute_difference_as_percent_of_the_mean_size": 5.2, "mean_absolute_difference_in_changes_between_members_as_percent_of_their_mean_size": 6.6}, "r²SCAN-D4 against ωB97M-V": {"on_each_member's_sign": {"agree": 4, "disagree": 0}, "on_each_pair's_order": {"agree": 5, "disagree": 0, "too_close_to_tell": 1}, "mean_difference": 7.67, "mean_absolute_difference_as_percent_of_the_mean_size": 1.9, "mean_absolute_difference_in_changes_between_members_as_percent_of_their_mean_size": 4.6}, "LC-ωPBE-D3(BJ) against ωB97M-V": {"on_each_member's_sign": {"agree": 4, "disagree": 0}, "on_each_pair's_order": {"agree": 5, "disagree": 0, "too_close_to_tell": 1}, "mean_difference": 7.77, "mean_absolute_difference_as_percent_of_the_mean_size": 2.0, "mean_absolute_difference_in_changes_between_members_as_percent_of_their_mean_size": 5.8}, "ωB97M-V in C-PCM against ωB97M-V": {"on_each_member's_sign": {"agree": 4, "disagree": 0}, "on_each_pair's_order": {"agree": 5, "disagree": 0, "too_close_to_tell": 1}, "mean_difference": 1.9, "mean_absolute_difference_as_percent_of_the_mean_size": 0.7, "mean_absolute_difference_in_changes_between_members_as_percent_of_their_mean_size": 6.6}}}]}